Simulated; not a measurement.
{"formula": "Ba2CaWO6", "space_group": "I4/m", "property": "dielectric response", "method": {"name": "r²SCAN perturbation theory, at 0 K", "program": "dft", "known_error": "In our tests against measurements, in r²SCAN, electronic permittivities under 5, in transition metals' compounds, were typically 10% off (4 crystals), and static ones from 20 to 40 were 16% off (20, mostly measured at room temperature)."}, "notes": ["The indices and the reflectance, at normal incidence, hold well below the gap and above the vibrations, and the polarisability is by Clausius and Mossotti's relation. A single permittivity is a mean over directions, and the single index and the reflectance follow from the mean electronic permittivity. The principal indices are listed lowest first, and the birefringence is their spread.", "Tensors have x along a and y in the plane of a and b, and a Born tensor is that of the atom at its site's listed position, with a row for each direction of the field. An element's sites are numbered in the structure's order.", "The listed frequencies are harmonic, at Γ and transverse, with each degenerate set given once. Stability away from Γ wasn't calculated.", "The values leave out spin–orbit coupling.", "The remaining notes are on the crystal's structure and ground state.", "In a wide-gap oxide of Ti, V, Nb, Ta, Mo or W, the gap in r²SCAN is typically 0 to 15% below the measured edge of absorption, by our tests."], "caution": "Some of these results are doubtful; see the notes after them.", "structure": {"cell": {"a": 5.928, "c": 8.441}, "sites": [["Ba", "4d", 0, 0.5, 0.25], ["Ca", "2a", 0, 0, 0], ["W", "2b", 0, 0, 0.5], ["O", "4e", 0, 0, 0.2717], ["O", "8h", 0.2443, 0.2998, 0]], "relaxed_in": "r²SCAN", "starting_structure": "a measured one from the Crystallography Open Database"}, "values": {"static_permittivity": 26.0, "electronic_permittivity": 4.18, "ionic_permittivity": 21.8, "refractive_index": 2.04, "principal_refractive_indices": [2.04, 2.04, 2.049], "birefringence": 0.009, "reflectance_below_the_gap": 0.118, "electronic_polarisability_Å3_per_formula_unit": 18.2, "static_permittivity_tensor": [[26.7, 0, 0], [0, 26.7, 0], [0, 0, 24.4]], "electronic_permittivity_tensor": [[4.16, 0, 0], [0, 4.16, 0], [0, 0, 4.2]], "born_charges_e": [{"site": "Ba", "mean": 2.75, "tensor": [[2.71, -0.05, 0], [0.05, 2.71, 0], [0, 0, 2.82]]}, {"site": "Ca", "mean": 3.12, "tensor": [[3.11, 0.14, 0], [-0.14, 3.11, 0], [0, 0, 3.14]]}, {"site": "W", "mean": 6.96, "tensor": [[6.98, 0.13, 0], [-0.13, 6.98, 0], [0, 0, 6.93]]}, {"site": "O1", "mean": -2.59, "tensor": [[-1.84, -0.03, 0], [0.03, -1.84, 0], [0, 0, -4.09]]}, {"site": "O2", "mean": -2.6, "tensor": [[-3.26, -1.13, 0], [-1.08, -2.65, 0], [0, 0, -1.88]]}], "infrared_active_frequencies_cm-1": [102, 112, 204, 254, 255, 304, 305, 578, 581], "permittivity_that_each_adds": [8.39, 3.29, 0.41, 4.54, 2.64, 0.34, 0.77, 0.95, 0.46], "other_optical_frequencies_cm-1": [30, 101, 105, 111, 219, 411, 413, 589, 590, 829], "highest_polar_longitudinal_frequency_cm-1": 719}, "measured": ["The measured highest Raman-active phonon that isn't an LO mode is 834 cm⁻¹, by Raman spectroscopy, on a polycrystal (Andrews et al., Dalton Transactions, 2015).", "A measured frequency includes anharmonicity, which a harmonic one leaves out, and a mode that the measurement doesn't see can lie higher."], "ground_state": {"method": "r²SCAN", "program": "dft", "energy_above_hull_meV_per_atom": 0, "magnetic_order": "none"}, "notes_on_the_results": {"notes": ["Of the 21.8 that the ions add to the mean permittivity, 8.39 comes from the vibration at 102 cm⁻¹ (kinetic energy 52% Ba, 23% W and 23% O), 4.54 from that at 254 cm⁻¹ (46% O and 45% Ca) and 3.29 from that at 112 cm⁻¹ (53% Ba, 25% W and 20% O). The polar vibrations' mean frequency, weighted by what each adds and taken over inverse squares, is 134 cm⁻¹.", "The lowest optical vibration's kinetic energy is 98% O, and the highest one's 100% O.", "The lowest vibration at Γ, at 30 cm⁻¹, is too near zero to tell whether the crystal would distort.", "The structure's symmetry forbids piezoelectricity."]}, "run_times": {"this_property": ["r²SCAN DFPT Γ-point phonons, permittivity and Born charges with their ground state (10 atoms, 4×4×4 k-mesh, 4×4×4 k-mesh for the field's response in a reduced basis): 2.7 min on 16 vCPUs (Intel Xeon)."]}}